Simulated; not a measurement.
{"formula": "KLi2I3", "space_group": "P-4m2", "property": "effective masses", "method": {"name": "r²SCAN+rVV10 without spin–orbit coupling or phonons, as the bare bands' conductivity masses, averaged over each edge's carriers at 300 K", "program": "The DFT code and BoltzTraP2 26.3.1", "known_error": "In our tests against HSE06 with spin–orbit coupling, r²SCAN's mean masses were 8% off for the electrons of 12 semiconductors and 13% off for the holes of nine, which were mostly too light."}, "notes": ["A carrier's mass is the harmonic mean over directions.", "The distance to the next band is the least at one k-point, among the states within 0.1 eV of the edge.", "Spin–orbit coupling on its heavy atoms can change the masses markedly.", "Values are capped at 50 mₑ. A heavier mass is only rough, and the interpolation's noise can make it far too light.", "The remaining notes are on the crystal's structure and ground state.", "The gap of a halide in r²SCAN+rVV10 is typically 25 to 35% too narrow, by our tests.", "With spin–orbit coupling a gap in r²SCAN+rVV10 is usually too narrow, so it needn't be nearer the real one than the gap without."], "values": {"electron_mass_mₑ": 0.35, "electron_masses_by_direction_mₑ": {"in the ab plane": 0.32, "along c": 0.44}, "electron_density_of_states_mass_mₑ": 0.35, "effective_density_of_conduction_states_at_300_K_per_cm3": 5.2e+18, "conduction_bottom_at": "Γ", "distance_to_the_next_conduction_band_eV": 0.46, "hole_mass_mₑ": 1.4, "hole_masses_by_direction_mₑ": {"in the ab plane": 0.91, "along c": "over 50"}, "hole_density_of_states_mass_mₑ": 6.2, "effective_density_of_valence_states_at_300_K_per_cm3": 3.8e+20, "valence_top_at": "X", "distance_to_the_next_valence_band_eV": 0.01}, "structure": {"cell": {"a": 4.347, "c": 10.796}, "sites": [["K", "1a", 0, 0, 0], ["Li", "2g", 0, 0.5, 0.3473], ["I", "1d", 0, 0, 0.5], ["I", "2f", 0.5, 0.5, 0.1891]], "relaxed_in": "r²SCAN+rVV10", "starting_structure": "a calculated one, made by putting other elements into a structure from the Materials Project or the Crystallography Open Database and relaxing it with the learned potential PET-OMat"}, "ground_state": {"method": "r²SCAN+rVV10", "program": "dft", "energy_above_hull_meV_per_atom": 20, "magnetic_order": "none"}, "notes_on_the_results": {"notes": ["Holes, whose edge lies at X: 0.91 mₑ in the ab plane and 92 along c, with a harmonic mean of 1.36. Their density-of-states mass, with all bands and valleys, is 6.16 mₑ. At the edge's own wavevector, the next band lies 0.46 eV lower. Among the states within 0.1 eV of the edge, that vertical distance falls to about 0.01 eV."]}, "run_times": {"this_property": ["r²SCAN+rVV10 single point with band energies (6 atoms, 64 k-points, bands at 40 k-points): 12 s on 4 vCPUs (Intel Xeon).", "r²SCAN+rVV10 single point with band energies, 5 runs (6 atoms, 64 k-points): from 8 s (bands at 184 k-points) to 13 s (bands at 320 k-points) on 16 vCPUs (Intel Xeon), summing to 52 s.", "BoltzTraP2, band interpolation and Boltzmann transport (6 atoms, 6 bands, 609 irreducible k-points): 14 s on 4 vCPUs (Intel Xeon).", "Together these used 16 vCPU-minutes."]}}